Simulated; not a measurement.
{"formula": "Cu2CdGeSe3S", "space_group": "Cm", "property": "second-order optical susceptibility", "method": {"name": "r²SCAN perturbation theory to third order, for the electrons at low frequency with the ions held", "program": "The DFT code, with our own scripts for the figures over directions", "known_error": "The error of these figures isn't known, since our tests against measurement counted no such run."}, "notes": ["The response has local fields but no excitons, and keeps r²SCAN's own gap, which is about 0.3 eV on its k-mesh, though a mesh can miss the band edges.", "Copper's filled 3d levels lie too high in r²SCAN, which often makes the gap far too narrow, so the electrons' response may be several times too large.", "The remaining notes are on the crystal's structure and ground state.", "r²SCAN puts Cu's and Ag's filled d levels too high, so such a compound's gap is typically 0.6 to 1.1 eV too narrow, and can close."], "caution": "Some of these results are doubtful; see the notes after them.", "structure": {"cell": {"a": 8.054, "b": 8.074, "c": 6.76, "beta": 126.05}, "sites": [["Cu", "4b", 0, 0.2356, 0], ["Cd", "2a", 0.4869, 0, 0.4781], ["Ge", "2a", 0.9993, 0, 0.4831], ["Se", "2a", 0.6307, 0, 0.2102], ["Se", "4b", 0.1311, 0.2315, 0.757], ["S", "2a", 0.0929, 0, 0.2239]], "relaxed_in": "r²SCAN", "starting_structure": "a calculated one from the Open Quantum Materials Database"}, "values": {"powder_d_pm_per_V": null, "largest_d_with_pump_and_harmonic_polarised_alike_pm_per_V": null}, "ground_state": {"method": "r²SCAN", "program": "dft", "energy_above_hull_meV_per_atom": 9, "magnetic_order": "none"}, "notes_on_the_results": {"notes": ["This run failed a check, so its figures are only in these notes, as calculated, and aren't given as values. In r²SCAN the least direct gap is only 0.30 eV, under our limit of 0.7 eV, below which a response of third order depends strongly on the gap, and may not be converged.", "d = χ⁽²⁾/2 in pm/V, with x along a, y along b and z normal to both: d₃₂ = +284, d₃₁ = −236, d₃₃ = −120, d₁₃ = −42.2, d₁₁ = +37.1, d₁₂ = +4.16, and symmetry gives the rest.", "Kurtz and Perry's root mean square over orientations, as for a powder, is 227 pm/V. With the pump and its harmonic polarised alike, d reaches 325 pm/V, at θ = 47° from z and φ = 0° from x.", "The electrons' refractive index at low frequency is 3.206 for light polarised at θ = 81° from z and φ = 180° from x; 3.252 along b; 3.413 at θ = 9° from z and φ = 0° from x (x lies along a, and z is normal to a and b). Miller's ratio, the powder's d over the cube of the mean susceptibility of 9.84, is 0.239 pm/V. The run bounds its own numerical error at 0.56 pm/V in an entry of d."]}, "run_times": {"this_property": ["r²SCAN DFPT Raman tensors and χ⁽²⁾ with their ground state (8 atoms, 4×4×4 k-mesh, 448-point k-mesh for the density and further k-points of its own for the field's response): 45 min on 16 vCPUs (AMD EPYC)."]}}